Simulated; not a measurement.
{"formula": "Zr4ZnSnC2", "space_group": "P-6m2", "property": "optical response and colour of a metal", "method": {"name": "r²SCAN", "program": "dft", "known_error": "In our tests on 21 metals, its reflectance near 633 nm missed the measured one by 4 percentage points in the median, but by 19 to 28 in copper, TiN and AuAl₂, and in an earlier test by 38 in VN."}, "notes": ["The spectrum is that of independent particles, without local fields or spin–orbit coupling. The free electrons' damping isn't calculated, but taken as 0.1 eV. The transitions between bands are smeared by 0.1 eV, and their lifetimes, which would smooth peaks and dips, are left out.", "A reflectance is a flat surface's at normal incidence, and the colour is that of its mirror reflection in daylight. They and ε are means over polarisations. The film is free-standing and has that mean ε, and the sunlight is AM1.5G. The sphere is far smaller than the wavelength, and a value for a range is a mean over photon energy. The dip is the lowest clear local minimum from 390 to 750 nm, and its place is only rough.", "The lowest plasmon is taken as the first energy at which ε₁ rises through zero with an ε₂ under 2, or under 5 if that zero is sharp. The strongest peak of energy loss can lie far higher. Over 8 eV ε₁ often grazes zero, so the plasmon can be many eV wide, and another zero could have counted. Its energy hasn't been tested against measurement."], "structure": {"cell": {"a": 3.35, "c": 14.474}, "sites": [["Zr", "2g", 0, 0, 0.3316], ["Zr", "2h", "1/3", "2/3", 0.1579], ["Zn", "1a", 0, 0, 0], ["Sn", "1d", "1/3", "2/3", 0.5], ["C", "2i", "2/3", "1/3", 0.2449]], "relaxed_in": "r²SCAN", "starting_structure": "a calculated one from the Open Quantum Materials Database"}, "values": {"unscreened_plasma_energy_of_free_electrons_eV": 3.53, "least_unscreened_plasma_energy_over_polarisations_eV": 1.48, "polarisation_of_plasmon_and_onset": "across c", "lowest_plasmon_eV": 16.19, "interband_onset_eV": null, "reflectance_percent": {"450 nm": 40, "550 nm": 48, "633 nm": 51, "650 nm": 51}, "permittivity_at_633_nm": {"ε1": -1.1, "ε2": 18}, "dip_in_reflectance": {"wavelength_nm": 450, "reflectance_percent": 40}, "interband_ε2": {"0.5 eV": 51, "0.75 eV": 35, "1 eV": 44, "1.25 eV": 26, "1.5 eV": 17, "2 eV": 16, "3 eV": 13, "5 eV": 10}, "plasmonic_quality_−ε1/ε2_at_633_nm": 0.06, "colour_CIELAB": {"L*": 75, "a*": 1, "b*": 8, "C*": 8}, "sunlight_absorbed_by_an_opaque_piece_percent": 46, "daylight_through_a_10_nm_film_percent": 31, "width_of_hyperbolic_range_eV": 0.0, "absorption_of_a_small_sphere_in_water_um2_per_um3": {"400 to 700 nm": 16, "700 to 1350 nm": 6.4}, "mean_interband_ε2_from_800_to_2500_nm": 34}, "ground_state": {"method": "r²SCAN", "program": "dft", "energy_above_hull_meV_per_atom": 69, "magnetic_order": "none"}, "notes_on_the_results": {"notes": ["The free electrons' plasma energy is 3.53 eV (4.2 across c and 1.5 along c). The plasmon is given for light polarised across c, where the crystal conducts best. That polarisation's ε₁ first rises through zero at 0.71 eV, but with an ε₂ of 30 that is too damped to count as a plasmon. The lowest zero that is sharp, or has little loss, is the plasmon at 16.19 eV.", "For light polarised across c, the ε₂ of the transitions between bands is already over 1 at 0.3 eV, the lowest energy that is looked at, so no onset is given. A clear window, in which it stays under 1 just above the plasmon, is looked for only where the plasmon lies under 5 eV.", "At 633 nm, by axis, ε is −4.4 + 21i across c and 5.5 + 10i along c. Depending on the polarisation, it reflects 59% across c and 37% along c, a contrast of 22 points.", "The absorption of a small sphere of it in water has no strong, clear peak between 0.5 and 5 eV, but rises to 51 μm² per μm³ by 5 eV. The sphere's plasmon needs ε₁ near −3.5 and a small ε₂.", "From 3.62 eV to 5.90 eV, ε₁ is negative for one polarisation and positive for another, and that is the widest of several such stretches. But to count as hyperbolic it has to be larger in size than ε₂ in both, and no such range is 0.05 eV wide. Within that stretch it comes nearest at 4.96 eV, where ε is −2.0 + 9.1i across c and 2.9 + 13i along c."]}, "run_times": {"this_property": ["r²SCAN single point with independent-particle optics (8 atoms, 507 k-points, 104 bands, k·p interpolation between the k-points): 63 s on 4 vCPUs (Intel Xeon)."]}}